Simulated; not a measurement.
{"formula": "Na2Li(NH2)3", "space_group": "P4_2/m", "property": "elastic stiffness", "method": {"name": "r²SCAN, from the stresses under strains of about 1% with the atoms relaxed, at 0 K", "program": "dft", "known_error": "In our tests of r²SCAN on semiconductors and insulators without moments, the bulk modulus was typically 6% from the measured one (167 crystals), and the shear modulus 4%, mostly too high (57)."}, "notes": ["The constants are the independent ones, in Voigt's notation, with x along a and y in the plane of a and b.", "The first three moduli are a polycrystal's, as Hill's means of Reuss's and Voigt's bounds, and they give the sound speeds and the Debye temperature. The hydrostatic bulk modulus is a single crystal's, in the limit of zero pressure. The minimum conductivity is Cahill's estimate of what vibrations alone would carry in the same solid fully disordered, at high temperature, and isn't the crystal's.", "An elastically stable crystal can still have unstable vibrations.", "The remaining notes are on the crystal's structure and ground state.", "The gap in r²SCAN is typically 20 to 30% too narrow, by our tests."], "values": {"bulk_modulus_GPa": 28.5, "shear_modulus_GPa": 16.7, "young_modulus_GPa": 41.9, "poisson_ratio": 0.25, "elastically_stable": true, "elastic_constants_GPa": {"C11": 62.8, "C12": 13.7, "C13": 16.0, "C33": 42.8, "C44": 14.5, "C66": 16.3, "C16": -4.7}, "density_g_per_cm3": 1.61, "hydrostatic_bulk_modulus_GPa": 28.2, "bulk_modulus_bounds_GPa": [28.2, 28.9], "shear_modulus_bounds_GPa": [16.2, 17.2], "universal_anisotropy_index": 0.35, "bulk_over_shear_modulus": 1.71, "young_moduli_along_x_y_z_GPa": [54.0, 54.0, 36.1], "linear_compressibilities_along_x_y_z_per_TPa": [9.7, 9.7, 16.1], "longitudinal_sound_speed_km_per_s": 5.62, "transverse_sound_speed_km_per_s": 3.23, "mean_sound_speed_km_per_s": 3.58, "debye_temperature_K": 519, "minimum_lattice_thermal_conductivity_W_per_m_K": 1.6}, "structure": {"cell": {"a": 6.2, "c": 10.866}, "sites": [["Na", "2a", 0, 0, 0], ["Na", "2f", 0.5, 0.5, 0.25], ["Na", "4i", 0, 0.5, 0.1425], ["Li", "4j", 0.3578, 0.3473, 0], ["N", "4j", 0.2742, 0.6607, 0], ["N", "8k", 0.2015, 0.7236, 0.3389], ["H", "8k", 0.0557, 0.6554, 0.3586], ["H", "8k", 0.1652, 0.1627, 0.2266], ["H", "8k", 0.2432, 0.3082, 0.4263]], "relaxed_in": "r²SCAN", "starting_structure": "a calculated one from the Materials Project"}, "ground_state": {"method": "r²SCAN", "program": "dft", "energy_above_hull_meV_per_atom": 0, "magnetic_order": "none"}, "run_times": {"this_property": ["r²SCAN relaxation in a fixed cell for the elastic constants, 5 runs (48 atoms, 75 k-points): from 7 s (1 step) to 46 s (6 steps) on 16 vCPUs (AMD EPYC), summing to 2.4 min."]}}